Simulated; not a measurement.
{"formula": "Rb3Nd(BO3)2", "space_group": "P-3m1", "property": "relaxed structure and formation energy", "method": {"name": "r²SCAN", "program": "our DFT code", "known_error": "On compounds of trivalent lanthanides with 4f in the core in our tests, it missed measured volumes by 1.5% and five formation enthalpies by 0.1 eV per atom on average. Its competing phases and elements may have used any of our builds. Put on one zero, their energies agreed within 0.13 meV per atom in nine of ten, but about one magnetic run in fifty ended in another state."}, "notes": ["A learned potential took the relaxation's first steps, and DFT finished it. No distortion of lower symmetry was looked for, except any that an order of spins or orbitals brings, so the crystal may be unstable against one.", "The hull is built from a list of measured and predicted phases of these elements, in the same method. Most of those were relaxed by a learned potential and then loosely by DFT, which in a few left the potential's cell as it was.", "A label such as Rb1 counts that element's sites, in the structure's order.", "Nd is calculated as trivalent, with its 4f electrons held in the core, so their moment and levels are left out. Its PAW file is pslibrary's, regenerated with an added f projector that was set by agreement with VASP.", "Holding 4f in the core leaves false steps in formation energy from one lanthanide to the next. In our tests against measurement, and relative to La₂O₃, the sesquioxides in plain r²SCAN are bound too weakly by 0.4 eV for each Pr, 0.25 for Nd and 0.1 for Sm, and too strongly by up to 0.1 for Tb to Er and 0.2 for Tm. Gd's and Lu's, with 4f in the valence, are 0.15 and 0.2 too weak on that scale. The steps are smaller in alloys. The energy above the hull mostly cancels these steps. A frozen 4f shell overstates the lanthanides' contraction. In our r²SCAN tests against measured cells, insulators' volumes were typically 2% too large with Pr or Nd and 1 to 2% too small with Dy to Tm, against 0.5% too large with Y, La or Lu.", "The gap in r²SCAN is usually too narrow, but the 4f levels that are left out, above all Pr's and Tb's, can really lie inside a wide gap, and make the real one narrower still."], "structure": {"cell": {"a": 5.719, "c": 7.144}, "sites": [["Rb", "1a", 0, 0, 0], ["Rb", "2d", "1/3", "2/3", 0.2462], ["Nd", "1b", 0, 0, 0.5], ["B", "2d", "1/3", "2/3", 0.6987], ["O", "6i", 0.1933, 0.8067, 0.6984]], "relaxed_in": "r²SCAN", "before_relaxation": {"source": "a calculated one from the Alexandria database", "space_group": "P-3m1", "cell": {"a": 5.762, "c": 7.293}, "sites": [["Rb", "1a", 0, 0, 0], ["Rb", "2d", "1/3", "2/3", 0.2524], ["Nd", "1b", 0, 0, 0.5], ["B", "2d", "1/3", "2/3", 0.696], ["O", "6i", 0.1931, 0.8069, 0.6953]]}}, "values": {"formation_energy_eV_per_atom": -2.608, "energy_above_hull_meV_per_atom": 0, "band_gap_eV": 3.33, "gap_is_direct": true, "least_direct_gap_eV": 3.33, "density_g_per_cm3": 4.25, "volume_Å3_per_atom": 16.86, "magnetic_order_without_4f_moments": "none", "dimensions_of_bonding": 3, "is_polar": false, "nearest_neighbours_Å": {"B–O": 1.39, "Nd–O": 2.38, "Rb–O": 2.88}, "neighbours": {"Rb1": "6 O at 2.88 Å", "Rb2": "9 O (6 at 2.90 and 3 at 3.52 Å) [3 more O at 4.15 Å]", "Nd": "6 O at 2.38 Å [NdO₆ octahedron]", "B": "3 O at 1.39 Å", "O": "1 B at 1.39 Å, 1 Nd at 2.38 Å and 4 Rb (1 at 2.88, 2 at 2.90 and 1 at 3.52 Å)"}, "shortest_distances_of_other_pairs_Å": {"Rb–B": 3.23, "Rb–Nd": 3.57, "Rb–Rb": 3.74}, "lowest_mixture_of_other_formulas": [{"formula": "Rb4B2O5", "space_group": "C2/c", "share_of_atoms": 0.458, "formation_energy_eV_per_atom": -2.189, "structure_is_by_analogy": true}, {"formula": "RbBO2", "space_group": "R-3c", "share_of_atoms": 0.333, "formation_energy_eV_per_atom": -2.44, "structure_is_from": "the Materials Project"}, {"formula": "Nd2O3", "space_group": "Ia-3", "share_of_atoms": 0.208, "formation_energy_eV_per_atom": -3.616, "structure_is_from": "the Materials Project"}], "energy_above_that_mixture_meV_per_atom": -37}, "notes_on_the_results": {"notes": ["Through its 6 O, Nd shares corners with 6 B. Through its 3 O, B shares corners with 3 Nd. That count leaves out Rb.", "The formation energy is relative to bcc Rb, double hcp Nd, α-rhombohedral B and O₂ molecules.", "Another structure of this formula, one built by analogy with a form of K₃TbB₂O₆, in space group Pnnm, lies 3 meV per atom below the crystal, which counts as a tie, and its volume is about 2% smaller.", "No moments survive from a start with parallel spins.", "The band gap is direct, at Γ."]}, "run_times": {"relaxation_and_ground_state": ["The learned potential PET-OMat, first guess at the structure, which DFT may not use (12 atoms): 13 s on 4 vCPUs (AMD EPYC).", "Our DFT code, r²SCAN single point, 2 runs (12 atoms): 10 s (4×4×4 k-mesh, spin-polarised) and 14 s (243 k-points) on 4 vCPUs (Intel Xeon).", "Our DFT code, r²SCAN relaxation (12 atoms, 4×4×4 k-mesh, 5 steps): 14 s on 4 vCPUs (Intel Xeon).", "Our DFT code, r²SCAN single point with band energies, 2 runs (12 atoms, 4×4×4 k-mesh): 9 s (bands at 7 k-points) and 14 s (bands at 38 k-points) on 4 vCPUs (Intel Xeon).", "Together these used 4.9 vCPU-minutes."]}}